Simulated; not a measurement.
{"formula": "Ca2NiFeO6", "space_group": "C2/m", "property": "magnetic ground state among collinear orders", "method": {"name": "r²SCAN+U (U = 2.4 eV on Ni and 2.5 eV on Fe)", "program": "dft", "known_error": "On oxides and halides with a U in our tests, it told rightly whether a magnet has a net moment or is an antiferromagnet in 158 of 184, missed measured ordered moments by 0.3 μB on average, and gave an order to 10 of 11 that really have none. Its competing phases and elements may have used any of our builds. Put on one zero, their energies agreed within 0.13 meV per atom in nine of ten, but about one magnetic run in fifty ended in another state."}, "notes": ["The moments are spins alone, and a site's is that within a sphere whose radius is about 0.4 of its atom's shortest bond.", "A label such as O1 counts that element's sites, in the structure's order.", "The polarisation is averaged over about 0.1 eV.", "Moments that are too large can reverse the polarisation's sign, as they do in iron."], "caution": "Some of these results are doubtful; see the notes after them.", "structure": {"cell": {"a": 9.133, "b": 5.256, "c": 5.357, "beta": 125.86}, "sites": [["Ca", "4i", 0.2505, 0, 0.7433], ["Ni", "2a", 0, 0, 0], ["Fe", "2d", 0, 0.5, 0.5], ["O", "4i", 0.2516, 0, 0.1758], ["O", "8j", 0.0415, 0.251, 0.2939]], "relaxed_in": "r²SCAN+U (U = 2.4 eV on Ni and 2.5 eV on Fe)", "starting_structure": "a calculated one from the Alexandria database"}, "values": {"magnetic_order": "ferromagnetic", "kind_of_order_is_decided_in_this_method": true, "net_moment_μB_per_formula_unit": 4.0, "magnetisation_T": 0.45, "site_moments_μB": {"Ni": 0.98, "Fe": 3.2, "O1": -0.1, "O2": -0.08}, "spin_polarisation_at_fermi_level_percent": 86, "list_of_orders": [{"order": "parallel spins", "energy_meV_per_magnetic_atom": 0}, {"order": "spins opposed in half of the Fe–Ni pairs at 3.70 Å, none at 3.75 Å and 2/5 of the Ni–Ni pairs at 5.27 Å", "energy_meV_per_magnetic_atom": 37}, {"order": "spins opposed in all of the Fe–Ni pairs at 3.70 Å, none at 3.75 Å and 4/5 of the Ni–Ni pairs at 5.27 Å", "energy_meV_per_magnetic_atom": 68}, {"order": "Fe opposed to Ni (spins opposed in all of the Fe–Ni pairs at 3.70 Å, all at 3.75 Å and none of the Ni–Ni pairs at 5.27 Å) (2.5 μB on Fe)", "energy_meV_per_magnetic_atom": 309}]}, "ground_state": {"method": "r²SCAN+U", "program": "dft", "energy_above_hull_meV_per_atom": 48}, "notes_on_the_results": {"notes": ["By their coarse meshes of k-points, the list's energies can be several meV off.", "The pairs that O bridges at over 140° are Fe–O–Ni at 3.70 Å (155°) and 3.75 Å (161°).", "This is the lowest state found from 11 collinear starts. The list's distances and energies, per Ni or Fe atom, are from rougher runs with fewer k-points, on the structure relaxed from parallel spins. With the two compared states relaxed and with the full k-points, the best other state of short period (spins opposed in all of the Fe–Ni pairs at 3.70 Å, none at 3.75 Å and 4/5 of Ni–Ni at 5.27 Å) lies 59 meV per Ni or Fe atom higher. An order that turns over less often, as with two layers up and two down, or unevenly, as with one spin in four, lies closer to parallel spins, at +34 meV per Ni or Fe atom with the full k-points, but isn't counted as the best other state. The list leaves out further states, from +86 up.", "The electrons with a U may settle in several states, and this is the lowest that a search found in this cell.", "The minority spin has a gap of 1.49 eV, with the Fermi level within 0.05 eV of its lower edge.", "The crystal comes out as a metal with its U, which suits insulators: a U favours moments, and an order of charges or orbitals that would open a gap can be missed."]}}